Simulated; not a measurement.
{"formula": "Y2SiCl2", "space_group": "P-3m1", "property": "electric field gradients and quadrupole couplings", "method": {"name": "r²SCAN+rVV10", "program": "dft", "known_error": "In our tests on 74 crystals, 83 quadrupole couplings of various elements lay typically 10% from the measured ones, and within 25% four times in five, though small ones can be far off."}, "notes": ["The gradients are for atoms at rest. Vzz is the tensor's principal value of largest size. A coupling is the size of eQVzz/h, for the isotope's tabulated quadrupole moment Q (Stone, IAEA, INDC(NDS)-0833, 2021)."], "caution": "The crystal's structure or ground state is in some doubt; see the notes after the results.", "values": {"sites": {"Y": {"Vzz_1e21_V_per_m2": 2.11, "asymmetry": 0.0}, "Si": {"Vzz_1e21_V_per_m2": -0.56, "asymmetry": 0.0}, "Cl": {"Vzz_1e21_V_per_m2": -2.05, "asymmetry": 0.0, "Vzz_axis": "along c", "isotope": "35Cl", "quadrupole_coupling_size_MHz": 4.04, "highest_NQR_line_MHz": 2.02}}}, "structure": {"cell": {"a": 4.048, "c": 9.184}, "sites": [["Y", "2d", "1/3", "2/3", 0.1759], ["Si", "1a", 0, 0, 0], ["Cl", "2d", "1/3", "2/3", 0.6546]], "relaxed_in": "r²SCAN+rVV10", "starting_structure": "a calculated one from the Open Quantum Materials Database"}, "ground_state": {"method": "r²SCAN+rVV10", "program": "dft", "energy_above_hull_meV_per_atom": 0, "magnetic_order": "none"}, "notes_on_the_results": {"notes": ["By Löwdin's projections, Cl's p orbital along the axis of Vzz holds 1.83 electrons, and the two across it 1.81 each on average. These counts move charge from anions to cations, so they compare only between sites with like neighbours, and to about 0.03 electron. In our tests an imbalance of under 0.2 electron followed the gradient poorly.", "The remaining notes are on the crystal's structure and ground state.", "In r²SCAN+rVV10, a gap as narrow as this crystal's is often half the real one, or less."]}, "run_times": {"this_property": ["r²SCAN+rVV10 single point with electric field gradients (5 atoms, 882 k-points): 18 s on 4 vCPUs (Intel Xeon).", "r²SCAN+rVV10 single point (5 atoms, 882 k-points): 29 s on 4 vCPUs (Intel Xeon).", "Together these used 3.1 vCPU-minutes."]}}